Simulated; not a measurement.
{"formula": "CdTe", "space_group": "Fm-3m", "property": "electron–phonon coupling and superconductivity", "method": {"name": "An attempt at harmonic phonons and their coupling to the electrons by linear response in r²SCAN, without spin–orbit coupling", "program": "dft", "known_error": "In our tests, several metals that have been made had an imaginary phonon in PBEsol, and of the 48 that didn't, three had one in r²SCAN."}, "notes": ["The second relaxation and the linear response have no dispersion forces."], "structure": {"cell": {"a": 6.044}, "sites": [["Cd", "4a", 0, 0, 0], ["Te", "4b", 0.5, 0.5, 0.5]], "relaxed_in": "r²SCAN+rVV10", "starting_structure": "a calculated one from the Materials Project"}, "values": {"electron_phonon_coupling_lambda": null, "superconducting_temperature_K": null}, "ground_state": {"method": "r²SCAN+rVV10", "program": "dft", "energy_above_hull_meV_per_atom": 119, "magnetic_order": "none"}, "notes_on_the_results": {"notes": ["No value is given. In r²SCAN it has an imaginary harmonic phonon, of 2.5i meV at q = (0.33, 0.33, 0.33) in the reciprocal axes of the cell that is given. The crystal may distort, or be held by its atoms' own motion, or the functional may be wrong. A mode this small can also come from too few k-points. Over the two modes of that frequency, Te has 100% of the atoms' mean square displacement. Of the mean square motion between Te and its nearest neighbours (Cd), 33% is along the bonds and the rest across them. The interpolated phonons have a larger imaginary one, of 4.6i meV, which may be a real instability or the interpolation's fault. For the linear response, the crystal was first relaxed again in r²SCAN, where its volume is 2.0% larger.", "The remaining notes are on the crystal's structure and ground state.", "The crystal lies 119 meV per atom above another structure of this formula, a measured one (COD 9008840) in space group F-43m."]}, "run_times": {"this_property": ["r²SCAN single point (2 atoms, 6×6×6 k-mesh): 8 s on 4 vCPUs (Intel Xeon).", "r²SCAN relaxation, 2 runs (2 atoms): 11 s (16×16×16 k-mesh, 2 steps) and 18 s (12×12×12 k-mesh, 5 steps) on 4 vCPUs (Intel Xeon).", "r²SCAN DFPT electron–phonon coupling with its ground state, Boltzmann resistivity and Eliashberg equations, completed despite an imaginary phonon (2 atoms, 9×9×9 k-mesh, 3×3×3 q-mesh, 24×24×24 fine k- and q-mesh): 3.9 min on 16 vCPUs (Intel Xeon).", "Together these used 65 vCPU-minutes."]}}